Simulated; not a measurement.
{"formula": "Tl9ThTe6", "space_group": "I4/m", "property": "relaxed structure and formation energy", "method": {"name": "r²SCAN+rVV10", "program": "our DFT code"}, "notes": ["A learned potential took the relaxation's first steps, and DFT finished it. No distortion of lower symmetry was looked for, except any that an order of spins or orbitals brings, so the crystal may be unstable against one.", "The values with spin–orbit coupling rest on a further run, with no atom moved. All the others leave it out. In our tests on ThN and ThTe, the coupling raised the formation energy by 0.01 eV per atom in our DFT code, but by 0.06 and 0.03 in VASP.", "The hull is built from a list of measured and predicted phases of these elements, in the same method. Most of those were relaxed by a learned potential and then loosely by DFT, which in a few left the potential's cell as it was.", "In our tests the cohesive energies of Th to Cm missed by up to 1 eV per atom.", "Without spin–orbit coupling, which lowers free atoms of Tl, Pb, Bi and Po, the cohesive energy is too high.", "The states at the Fermi level are averaged over about 0.1 eV.", "A label such as Tl1 counts that element's sites, in the structure's order.", "The formation energy is relative to hcp Tl, fcc Th and trigonal Te.", "Our list of phases has no other structure of this formula, so none was compared.", "Thorium has no stable isotope, so this crystal is radioactive."], "structure": {"cell": {"a": 8.885, "c": 13.319}, "sites": [["Tl", "2a", 0, 0, 0], ["Tl", "16i", 0.152, 0.3593, 0.3367], ["Th", "2b", 0, 0, 0.5], ["Te", "4e", 0, 0, 0.2647], ["Te", "8h", 0.1756, 0.3492, 0]], "relaxed_in": "r²SCAN+rVV10", "before_relaxation": {"source": "a guess, made by putting other elements into another crystal's structure, and relaxing or resizing it with learned potentials", "space_group": "I4/m", "cell": {"a": 9.082, "c": 13.566}, "sites": [["Tl", "2a", 0, 0, 0], ["Tl", "16i", 0.1308, 0.341, 0.3382], ["Th", "2b", 0, 0, 0.5], ["Te", "4e", 0, 0, 0.2685], ["Te", "8h", 0.184, 0.3489, 0]]}}, "values": {"formation_energy_eV_per_atom": -0.519, "energy_above_hull_meV_per_atom": 20, "cohesive_energy_eV_per_atom": 3.18, "band_gap_eV": 0.0, "states_at_fermi_level_per_eV_per_atom": 0.41, "unenhanced_sommerfeld_coefficient_mJ_per_K2_per_mol_of_atoms": 0.98, "density_g_per_cm3": 8.96, "volume_Å3_per_atom": 32.86, "magnetic_order": "none", "formation_energy_with_spin_orbit_eV_per_atom": -0.47, "band_gap_with_spin_orbit_eV": 0.0, "states_at_fermi_level_with_spin_orbit_per_eV_per_atom": 0.41, "dimensions_of_bonding": 3, "is_polar": false, "nearest_neighbours_Å": {"Th–Te": 3.13, "Tl–Te": 3.24}, "neighbours": {"Tl1": "6 Te (4 at 3.47 and 2 at 3.53 Å) [TlTe₆ octahedron]", "Tl2": "5 Te at 3.24 to 3.60 Å and 4 Tl (3 at 3.48 and 1 at 3.68 Å)", "Th": "6 Te (2 at 3.13 and 4 at 3.18 Å) [ThTe₆ octahedron]", "Te1": "1 Th at 3.13 Å and 9 Tl (1 at 3.53 and 8 at 3.60 Å)", "Te2": "1 Th at 3.18 Å and 7 Tl (2 at 3.24, 3 at 3.47 and 2 at 3.55 Å)"}, "lowest_mixture_of_other_formulas": [{"formula": "Tl2Te", "space_group": "C2/c", "share_of_atoms": 0.562, "formation_energy_eV_per_atom": -0.342, "structure_is_from": "the Materials Project"}, {"formula": "Tl2ThTe3", "space_group": "C2/m", "share_of_atoms": 0.375, "formation_energy_eV_per_atom": -0.927, "structure_is_from": "Alexandria"}, {"formula": "Tl", "share_of_atoms": 0.062}], "energy_above_that_mixture_meV_per_atom": 20}, "notes_on_the_results": {"notes": ["Through its 6 Te, Tl1 shares faces with 8 Tl, and corners with 16 Tl (Tl–Te–Tl 105 to 131°) and 6 Th. Through its 5 Te, Tl2 shares faces with 2 Tl and 1 Th, edges with 7 Tl, and corners with 14 Tl (Tl–Te–Tl 58 to 155°) and 2 Th. Through its 6 Te, Th shares faces with 8 Tl, and corners with 22 Tl.", "No moments survive from a start with parallel spins.", "Its Fermi level lies about 0.4 eV above a gap of about 0.6 eV, with 1 electron between them for every 16 atoms."], "on_the_method": {"known_error": "On compounds with a large volume per atom in our tests, it missed measured formation enthalpies by 0.06 eV per atom and volumes by 1.7% on average. Its competing phases and elements may have used any of our builds. Put on one zero, their energies agreed within 0.13 meV per atom in nine of ten, but about one magnetic run in fifty ended in another state."}}, "run_times": {"relaxation_and_ground_state": ["The learned potential PET-MAD, first guess at the structure, which DFT may not use (16 atoms): 16 s on 4 vCPUs (AMD EPYC).", "Our DFT code, r²SCAN+rVV10 single point, 2 runs (16 atoms): 19 s (16 k-points, spin-polarised) and 19 s (4×4×4 k-mesh, light settings) on 4 vCPUs.", "Our DFT code, r²SCAN+rVV10 single point (16 atoms, 4×4×4 k-mesh, spin-polarised, light settings): 13 s on 16 vCPUs (Intel Xeon).", "Our DFT code, r²SCAN+rVV10 relaxation, 2 runs (16 atoms): 14 s (4×4×4 k-mesh, 8 steps) and 14 s (200 k-points, 5 steps) on 16 vCPUs (AMD EPYC).", "Our DFT code, r²SCAN+rVV10 single point with band energies (16 atoms, 5×5×5 k-mesh, bands at 80 k-points): 12 s on 16 vCPUs (AMD EPYC).", "Our DFT code, r²SCAN+rVV10 single point with density of states (16 atoms, 4×4×4 k-mesh, 8×8×8 k-mesh for the density of states): 8 s on 16 vCPUs (AMD EPYC).", "Our DFT code, r²SCAN+rVV10+SOC single point with density of states (16 atoms, 4×4×4 k-mesh, 8×8×8 k-mesh for the density of states): 64 s on 16 vCPUs (Intel Xeon).", "Together these used 37 vCPU-minutes."]}}